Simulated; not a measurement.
{"material": "amorphous Mg₀.₇Sc₀.₃O₁.₁₅ on monolayer WSe₂", "family": "amorphous insulators on monolayer channels", "design": {"channel": "WSe2", "host": "Mg", "guest": "Sc", "share": 0.3, "nitrogen": 0}, "what": "one periodic stack of amorphous Mg₀.₇Sc₀.₃O₁.₁₅ and monolayer WSe₂, with two interfaces", "formula": "Mg47Sc20W12H8O81Se24", "method": "A stack is periodic, with one perfect trigonal prismatic sheet of 12 formula units between the two faces of a film of the insulator. The film was melted and quenched alone by the learned potential PET-MAD, with every mass set to 25 u, and four hydrogens on each face, which extra anions balance (two H₂O in an oxide). Restraints kept it within 21 Å, the anions apart, and each hydrogen on an anion near its face. That potential, with D3's dispersion, laid the sheet on the film and set the stack's height. Then r²SCAN+rVV10 relaxed its atoms for up to about eight steps at Γ, and r²SCAN at one other k-point lined up the sheet and the film's middle by the potentials at their atoms. The insulator's edges are medians over 6 cells of the glass alone, which PET-MAD quenched and r²SCAN relaxed. They are from PBE0 with 1/ε∞ of exact exchange, in one snapshot of PET-MAD's zero-point and 300 K vibrations. The sheet is cut from the 2H crystal, as r²SCAN+rVV10 relaxes that. Its edges are the free sheet's in HSE06, each moved as spin–orbit coupling moves r²SCAN's. The code is our DFT code, but for the crystal, the spin–orbit shifts and the glass's ε∞, which are VASP's.", "check_against_measurements": {"summary": "This method failed its check, against 20 barriers for holes by photoemission on MoS₂ and WS₂ of one or more layers. A change of insulator was 1.31 eV off (root mean square), where 0.5 was allowed and predicting no change gives 1.28. The values were 1.0 eV off, and the worst, one each of TiO₂ and ZnO, 2.5 eV. Three changes of channel on silica were 0.95 eV off, against 0.57. Six conduction edges by internal photoemission were from 0.4 eV too low to 1.4 eV too high. These figures are from before hydrogen was tethered to the anions in the melt. The channel's gap, which the barrier for electrons subtracts, is unchecked, as are the density, the permittivity and the bonds.", "properties": {}}, "caveats": ["The barriers rest on the dipoles of the film's faces, which the potential and the assumed amount of hydrogen set, and the standard errors leave that out. The potential feels no long-range field, and nothing keeps a film unpolarised. So a stack's barriers are for the film's middle, between faces whose own can differ by 2 eV. An insulator that is grown on a sheet may meet it quite differently, and its screening of the sheet's gap isn't included.", "A stack has a gap if r²SCAN gives it over 0.3 eV at its one k-point. The others are averaged in, and the mean is unsound if they are the majority.", "By our own rule, a cell is partly crystallised if its cations' strongest Bragg peak is over half a perfect crystal's. Glassy ones have 0.15 to 0.4 of it, and some lie between.", "The hybrid's gaps of these glasses can miss those of real films by about 2 eV either way. Silica's is 9.9 eV against a measured 8.9 (Afanas'ev and Stesmans, 2000).", "The quick quench leaves defects in some films, such as molecules of water, or silicon with under four anions."], "this_stack": {"electron_barrier_ev": 2.315, "hole_barrier_ev": 1.728, "r2scan_gap_at_one_k_point_ev": 1.866}, "mean_of_all_stacks": {"electron_barrier_ev": 2.326, "hole_barrier_ev": 1.719, "percent_with_a_gap": 100.0}, "partly_crystallised": false, "strongest_bragg_peak_of_the_cations": 0.237, "closest_pair_across_without_hydrogen": {"atoms": "Se–O", "angstrom": 2.98}, "hydrogens_on_no_anion": 0, "oxygens_with_two_or_more_hydrogens": 0, "quench_ps": 15.6, "structure_from_learned_potential": {"lattice_angstrom": [[11.424, 0.0, 0.0], [-5.712, 9.894, 0.0], [0.0, 0.0, 24.793]], "sites_fractional": [["W", 0.175, 0.7047, 0.0637], ["Se", 0.8433, 0.372, 0.9959], ["Se", 0.8443, 0.3734, 0.1306], ["W", 0.3432, 0.0385, 0.0636], ["Se", 0.0097, 0.7054, 0.9959], ["Se", 0.0092, 0.7056, 0.1308], ["W", 0.1765, 0.2057, 0.0634], ["Se", 0.8431, 0.8719, 0.9961], ["Se", 0.8425, 0.8715, 0.1301], ["W", 0.3424, 0.5388, 0.0635], ["Se", 0.0096, 0.205, 0.9963], ["Se", 0.0088, 0.2049, 0.1297], ["W", 0.5103, 0.8728, 0.0634], ["Se", 0.1764, 0.5388, 0.9962], ["Se", 0.1755, 0.5391, 0.1304], ["W", 0.5089, 0.3728, 0.0638], ["Se", 0.1765, 0.0389, 0.9965], ["Se", 0.1769, 0.0388, 0.1299], ["W", 0.6764, 0.7055, 0.0631], ["Se", 0.3428, 0.372, 0.9964], ["Se", 0.342, 0.3725, 0.1309], ["W", 0.8425, 0.0383, 0.0632], ["Se", 0.5096, 0.7052, 0.9962], ["Se", 0.5094, 0.7064, 0.1296], ["W", 0.678, 0.2067, 0.0636], ["Se", 0.3426, 0.8702, 0.997], ["Se", 0.3432, 0.872, 0.1304], ["W", 0.844, 0.5388, 0.0632], ["Se", 0.5112, 0.2073, 0.9977], ["Se", 0.5097, 0.2058, 0.1305], ["W", 0.0095, 0.8715, 0.0633], ["Se", 0.676, 0.5382, 0.9964], ["Se", 0.6773, 0.5385, 0.1297], ["W", 0.0095, 0.3726, 0.0631], ["Se", 0.6764, 0.0393, 0.9962], ["Se", 0.6766, 0.0397, 0.1303], ["Sc", 0.905, 0.1001, 0.5723], ["Sc", 0.6862, 0.7652, 0.5935], ["Mg", 0.2978, 0.0796, 0.8331], ["Mg", 0.7431, 0.7058, 0.2897], ["O", 0.9704, 0.067, 0.4963], ["O", 0.3504, 0.7048, 0.2476], ["O", 0.0011, 0.8969, 0.7399], ["Sc", 0.3253, 0.9458, 0.517], ["Mg", 0.0233, 0.1065, 0.3202], ["O", 0.5414, 0.2824, 0.3661], ["Mg", 0.4307, 0.4686, 0.4698], ["Mg", 0.5768, 0.8149, 0.8139], ["O", 0.851, 0.1147, 0.6578], ["O", 0.6316, 0.3408, 0.7079], ["Mg", 0.2577, 0.4747, 0.393], ["O", 0.7041, 0.6348, 0.7494], ["Mg", 0.4485, 0.0848, 0.3466], ["Sc", 0.3501, 0.704, 0.6243], ["O", 0.0947, 0.7769, 0.5511], ["Sc", 0.2092, 0.7049, 0.3779], ["O", 0.7291, 0.9386, 0.5466], ["O", 0.6962, 0.7157, 0.4421], ["Sc", 0.7222, 0.5977, 0.4941], ["Mg", 0.8591, 0.4681, 0.2857], ["O", 0.1118, 0.3851, 0.7433], ["Mg", 0.2519, 0.0958, 0.7308], ["Sc", 0.1813, 0.8467, 0.629], ["Mg", 0.4375, 0.4953, 0.5887], ["Mg", 0.9255, 0.2642, 0.7181], ["O", 0.7811, 0.8453, 0.6682], ["O", 0.5506, 0.9821, 0.8048], ["O", 0.2269, 0.0446, 0.5487], ["O", 0.9519, 0.7841, 0.843], ["O", 0.7224, 0.9586, 0.4257], ["O", 0.9672, 0.291, 0.5612], ["O", 0.1267, 0.1432, 0.2512], ["Mg", 0.0779, 0.7926, 0.7801], ["Mg", 0.045, 0.7695, 0.2761], ["Mg", 0.2337, 0.1604, 0.6193], ["O", 0.6116, 0.5696, 0.6333], ["O", 0.3684, 0.9043, 0.5938], ["O", 0.4697, 0.1276, 0.5021], ["Mg", 0.5923, 0.3761, 0.2934], ["Sc", 0.1331, 0.9345, 0.395], ["O", 0.3666, 0.0322, 0.893], ["O", 0.2689, 0.0233, 0.6638], ["O", 0.1801, 0.292, 0.3508], ["Mg", 0.9418, 0.4249, 0.4468], ["O", 0.26, 0.4652, 0.4744], ["O", 0.4005, 0.707, 0.4121], ["Mg", 0.1024, 0.1945, 0.4344], ["Sc", 0.3753, 0.8862, 0.2629], ["O", 0.8754, 0.1451, 0.3188], ["O", 0.0513, 0.7496, 0.3594], ["O", 0.9234, 0.8459, 0.2667], ["O", 0.4608, 0.0983, 0.2663], ["Sc", 0.9439, 0.9597, 0.8079], ["O", 0.3706, 0.5527, 0.6524], ["O", 0.7088, 0.3295, 0.2509], ["Mg", 0.6537, 0.2684, 0.5266], ["O", 0.0053, 0.8567, 0.4606], ["Mg", 0.5309, 0.3802, 0.7641], ["O", 0.5948, 0.6346, 0.239], ["O", 0.5937, 0.9586, 0.2641], ["O", 0.4663, 0.8664, 0.4989], ["O", 0.9998, 0.29, 0.426], ["O", 0.0227, 0.0325, 0.607], ["O", 0.5503, 0.8234, 0.6221], ["Sc", 0.4009, 0.866, 0.7399], ["Mg", 0.8686, 0.586, 0.3797], ["Mg", 0.9972, 0.3343, 0.3479], ["Sc", 0.7022, 0.9926, 0.3404], ["O", 0.7638, 0.2665, 0.4679], ["O", 0.0211, 0.6005, 0.254], ["O", 0.7638, 0.9208, 0.8345], ["Mg", 0.4676, 0.0902, 0.6329], ["O", 0.6512, 0.7922, 0.325], ["Mg", 0.8339, 0.1421, 0.4582], ["O", 0.7768, 0.4375, 0.579], ["Sc", 0.9596, 0.0269, 0.6843], ["O", 0.1453, 0.1032, 0.8161], ["O", 0.4551, 0.2535, 0.6072], ["Sc", 0.6274, 0.4005, 0.6333], ["Sc", 0.0261, 0.9292, 0.5353], ["O", 0.5256, 0.02, 0.6963], ["Mg", 0.57, 0.963, 0.5665], ["Mg", 0.1595, 0.3953, 0.5445], ["O", 0.2772, 0.3227, 0.5693], ["O", 0.0131, 0.0171, 0.3856], ["Mg", 0.557, 0.6801, 0.3853], ["O", 0.8721, 0.4126, 0.3648], ["O", 0.2363, 0.5927, 0.5648], ["O", 0.6844, 0.4286, 0.818], ["O", 0.5527, 0.4164, 0.5062], ["Sc", 0.2903, 0.102, 0.2625], ["O", 0.4204, 0.4557, 0.7445], ["O", 0.4185, 0.1821, 0.7755], ["O", 0.9464, 0.6073, 0.7605], ["Mg", 0.0522, 0.7165, 0.4748], ["O", 0.9878, 0.7041, 0.6541], ["Mg", 0.6911, 0.2674, 0.3964], ["Mg", 0.6432, 0.1446, 0.2473], ["O", 0.173, 0.1964, 0.697], ["O", 0.1235, 0.6014, 0.4512], ["Mg", 0.8084, 0.4119, 0.7439], ["Mg", 0.1672, 0.5695, 0.2624], ["Mg", 0.1224, 0.2371, 0.7742], ["Mg", 0.808, 0.6173, 0.8058], ["Mg", 0.6172, 0.8187, 0.4852], ["Mg", 0.5786, 0.1599, 0.7532], ["O", 0.254, 0.8733, 0.4416], ["O", 0.398, 0.3164, 0.282], ["Mg", 0.8386, 0.3072, 0.6106], ["Mg", 0.2598, 0.4057, 0.6997], ["O", 0.6499, 0.1539, 0.591], ["O", 0.1071, 0.3802, 0.2502], ["O", 0.5983, 0.073, 0.377], ["O", 0.5277, 0.7851, 0.7365], ["Mg", 0.9167, 0.6311, 0.5835], ["Mg", 0.4681, 0.91, 0.4191], ["Sc", 0.3694, 0.29, 0.3708], ["Mg", 0.2445, 0.3412, 0.2749], ["O", 0.2943, 0.2409, 0.449], ["Mg", 0.7589, 0.0793, 0.8041], ["O", 0.2404, 0.7372, 0.6846], ["O", 0.8632, 0.566, 0.4592], ["Mg", 0.6608, 0.9486, 0.6791], ["O", 0.4107, 0.7417, 0.8565], ["O", 0.9093, 0.4054, 0.6783], ["Mg", 0.5383, 0.7632, 0.2586], ["O", 0.2126, 0.9071, 0.2453], ["O", 0.3549, 0.876, 0.343], ["Mg", 0.8673, 0.9072, 0.4356], ["O", 0.1659, 0.5329, 0.3419], ["Sc", 0.3756, 0.2314, 0.521], ["Mg", 0.0463, 0.5865, 0.6968], ["Mg", 0.3962, 0.9042, 0.855], ["O", 0.5324, 0.6429, 0.5319], ["O", 0.2686, 0.8929, 0.7951], ["Sc", 0.3024, 0.653, 0.4892], ["Mg", 0.8587, 0.7321, 0.6988], ["O", 0.4405, 0.4875, 0.3905], ["Sc", 0.5459, 0.6243, 0.7071], ["O", 0.2697, 0.0806, 0.3438], ["O", 0.7749, 0.237, 0.7704], ["O", 0.7567, 0.5572, 0.3168], ["O", 0.8317, 0.7362, 0.5541], ["O", 0.9272, 0.0998, 0.7615], ["H", 0.0731, 0.1243, 0.2191], ["H", 0.051, 0.3294, 0.2205], ["H", 0.5779, 0.5782, 0.2082], ["H", 0.9261, 0.8744, 0.23], ["H", 0.4078, 0.0826, 0.9251], ["H", 0.6821, 0.3714, 0.8466], ["H", 0.9693, 0.7831, 0.8809], ["H", 0.3523, 0.6526, 0.8695]]}, "structure_after_r2scan": {"lattice_angstrom": [[11.424, 0.0, 0.0], [-5.712, 9.894, 0.0], [0.0, 0.0, 24.793]], "sites_fractional": [["W", 0.2211, 0.749, 0.0622], ["Se", 0.8893, 0.4177, 0.9932], ["Se", 0.8898, 0.4179, 0.1291], ["W", 0.39, 0.0844, 0.0613], ["Se", 0.0569, 0.7516, 0.994], ["Se", 0.0551, 0.7497, 0.1297], ["W", 0.2236, 0.2517, 0.0613], ["Se", 0.89, 0.9168, 0.9941], ["Se", 0.8895, 0.9175, 0.129], ["W", 0.3894, 0.5851, 0.0616], ["Se", 0.0563, 0.2504, 0.9936], ["Se", 0.0554, 0.251, 0.1276], ["W", 0.5579, 0.9178, 0.0615], ["Se", 0.2228, 0.5845, 0.9939], ["Se", 0.2208, 0.5822, 0.129], ["W", 0.5567, 0.4181, 0.0615], ["Se", 0.2223, 0.0844, 0.9945], ["Se", 0.2248, 0.0854, 0.1286], ["W", 0.7229, 0.7505, 0.0616], ["Se", 0.39, 0.4186, 0.9941], ["Se", 0.3898, 0.4185, 0.1291], ["W", 0.8892, 0.0838, 0.0609], ["Se", 0.5571, 0.7509, 0.9939], ["Se", 0.5564, 0.7521, 0.1285], ["W", 0.7237, 0.2517, 0.0612], ["Se", 0.3894, 0.9145, 0.9957], ["Se", 0.3902, 0.9172, 0.1285], ["W", 0.8905, 0.5841, 0.0611], ["Se", 0.5569, 0.2519, 0.9942], ["Se", 0.5569, 0.2514, 0.1288], ["W", 0.0568, 0.9172, 0.0619], ["Se", 0.7232, 0.5846, 0.994], ["Se", 0.7248, 0.5839, 0.1287], ["W", 0.0552, 0.4176, 0.0606], ["Se", 0.7231, 0.0844, 0.9936], ["Se", 0.7238, 0.0857, 0.1289], ["Sc", 0.8949, 0.0875, 0.5731], ["Sc", 0.6756, 0.7496, 0.5971], ["Mg", 0.276, 0.0625, 0.8339], ["Mg", 0.7438, 0.7063, 0.2903], ["O", 0.9507, 0.0536, 0.4944], ["O", 0.3461, 0.6989, 0.2405], ["O", 0.0036, 0.8893, 0.741], ["Sc", 0.3193, 0.9398, 0.518], ["Mg", 0.0047, 0.0716, 0.3142], ["O", 0.5242, 0.2659, 0.3634], ["Mg", 0.4509, 0.5057, 0.4719], ["Mg", 0.5655, 0.8018, 0.8182], ["O", 0.8412, 0.1027, 0.657], ["O", 0.6135, 0.3222, 0.7097], ["Mg", 0.2218, 0.442, 0.3995], ["O", 0.6999, 0.6406, 0.7545], ["Mg", 0.4279, 0.0646, 0.3438], ["Sc", 0.3397, 0.6856, 0.6261], ["O", 0.0847, 0.7683, 0.5509], ["Sc", 0.2174, 0.7085, 0.3799], ["O", 0.7178, 0.9246, 0.5515], ["O", 0.6635, 0.6898, 0.4459], ["Sc", 0.717, 0.5795, 0.4955], ["Mg", 0.8573, 0.4708, 0.2826], ["O", 0.0945, 0.3671, 0.7445], ["Mg", 0.2237, 0.065, 0.7299], ["Sc", 0.1731, 0.8318, 0.6293], ["Mg", 0.4272, 0.4686, 0.5919], ["Mg", 0.9096, 0.2493, 0.7173], ["O", 0.7736, 0.8338, 0.671], ["O", 0.5396, 0.9709, 0.806], ["O", 0.2181, 0.0361, 0.5475], ["O", 0.9354, 0.7648, 0.8446], ["O", 0.7018, 0.9486, 0.4291], ["O", 0.9528, 0.2772, 0.5575], ["O", 0.1192, 0.1417, 0.2459], ["Mg", 0.0631, 0.7724, 0.7834], ["Mg", 0.0612, 0.7849, 0.2825], ["Mg", 0.2264, 0.149, 0.6173], ["O", 0.6056, 0.5557, 0.6375], ["O", 0.3594, 0.8941, 0.5955], ["O", 0.458, 0.1221, 0.4991], ["Mg", 0.5839, 0.3659, 0.293], ["Sc", 0.1301, 0.9411, 0.4002], ["O", 0.3659, 0.0355, 0.8928], ["O", 0.2566, 0.0105, 0.662], ["O", 0.1609, 0.2692, 0.3503], ["Mg", 0.9325, 0.4175, 0.444], ["O", 0.2648, 0.4663, 0.4777], ["O", 0.4018, 0.719, 0.4151], ["Mg", 0.075, 0.1633, 0.4284], ["Sc", 0.3687, 0.8836, 0.2536], ["O", 0.8648, 0.1282, 0.3149], ["O", 0.0492, 0.7486, 0.3634], ["O", 0.93, 0.8619, 0.2752], ["O", 0.4563, 0.0962, 0.2629], ["Sc", 0.9258, 0.9401, 0.8091], ["O", 0.3589, 0.5327, 0.6535], ["O", 0.7075, 0.327, 0.2488], ["Mg", 0.6396, 0.2567, 0.5243], ["O", 0.9881, 0.844, 0.4612], ["Mg", 0.5039, 0.3507, 0.7648], ["O", 0.6126, 0.6503, 0.231], ["O", 0.5883, 0.9518, 0.2616], ["O", 0.4597, 0.8591, 0.5048], ["O", 0.0006, 0.2878, 0.4245], ["O", 0.0127, 0.0204, 0.6065], ["O", 0.5401, 0.8085, 0.6275], ["Sc", 0.3883, 0.85, 0.7413], ["Mg", 0.8686, 0.5821, 0.3773], ["Mg", 0.9873, 0.3197, 0.3429], ["Sc", 0.692, 0.9804, 0.3388], ["O", 0.7523, 0.2549, 0.4648], ["O", 0.0243, 0.6121, 0.2565], ["O", 0.7525, 0.9121, 0.8394], ["Mg", 0.4545, 0.0819, 0.6347], ["O", 0.6392, 0.7806, 0.3254], ["Mg", 0.8337, 0.139, 0.4618], ["O", 0.7648, 0.4317, 0.5745], ["Sc", 0.9506, 0.0156, 0.6844], ["O", 0.1204, 0.0862, 0.8227], ["O", 0.445, 0.2527, 0.6082], ["Sc", 0.6216, 0.387, 0.6344], ["Sc", 0.0153, 0.9164, 0.5356], ["O", 0.5124, 0.0038, 0.6973], ["Mg", 0.5599, 0.9511, 0.5733], ["Mg", 0.1499, 0.3865, 0.5439], ["O", 0.2611, 0.3055, 0.566], ["O", 0.9846, 0.9934, 0.3837], ["Mg", 0.5325, 0.6663, 0.3838], ["O", 0.8642, 0.4026, 0.3613], ["O", 0.2199, 0.5835, 0.5662], ["O", 0.6608, 0.4076, 0.8187], ["O", 0.5355, 0.4055, 0.5012], ["Sc", 0.2867, 0.1035, 0.2573], ["O", 0.4097, 0.4436, 0.7479], ["O", 0.3927, 0.1553, 0.7743], ["O", 0.9285, 0.5898, 0.7613], ["Mg", 0.0453, 0.7098, 0.4726], ["O", 0.977, 0.6909, 0.655], ["Mg", 0.6795, 0.2578, 0.3931], ["Mg", 0.6423, 0.1414, 0.2519], ["O", 0.1587, 0.1807, 0.6991], ["O", 0.1158, 0.5914, 0.4512], ["Mg", 0.7914, 0.3948, 0.7438], ["Mg", 0.1654, 0.5719, 0.2663], ["Mg", 0.102, 0.2179, 0.7765], ["Mg", 0.789, 0.5969, 0.8086], ["Mg", 0.6049, 0.8049, 0.4917], ["Mg", 0.5627, 0.1411, 0.755], ["O", 0.2454, 0.8658, 0.4428], ["O", 0.3888, 0.3167, 0.2794], ["Mg", 0.8277, 0.2975, 0.6075], ["Mg", 0.2476, 0.3904, 0.7032], ["O", 0.6357, 0.148, 0.5915], ["O", 0.0861, 0.3762, 0.2561], ["O", 0.587, 0.063, 0.3714], ["O", 0.5125, 0.7681, 0.7409], ["Mg", 0.9087, 0.6231, 0.5839], ["Mg", 0.5032, 0.9244, 0.429], ["Sc", 0.3522, 0.2759, 0.37], ["Mg", 0.226, 0.3317, 0.2772], ["O", 0.2505, 0.1696, 0.4399], ["Mg", 0.7476, 0.0675, 0.8062], ["O", 0.2294, 0.7213, 0.6858], ["O", 0.8554, 0.5552, 0.4564], ["Mg", 0.6527, 0.9341, 0.6832], ["O", 0.4083, 0.7399, 0.8658], ["O", 0.8914, 0.3912, 0.6769], ["Mg", 0.5329, 0.7575, 0.2566], ["O", 0.2077, 0.9106, 0.2345], ["O", 0.3301, 0.8618, 0.3308], ["Mg", 0.8455, 0.8878, 0.4364], ["O", 0.1684, 0.5302, 0.3442], ["Sc", 0.3531, 0.2198, 0.5129], ["Mg", 0.0315, 0.5717, 0.6968], ["Mg", 0.389, 0.8986, 0.8568], ["O", 0.5204, 0.6321, 0.5392], ["O", 0.2533, 0.8729, 0.799], ["Sc", 0.2901, 0.6486, 0.4913], ["Mg", 0.852, 0.722, 0.7018], ["O", 0.4152, 0.4708, 0.3919], ["Sc", 0.5362, 0.6111, 0.7104], ["O", 0.2492, 0.0649, 0.3364], ["O", 0.7615, 0.2221, 0.7706], ["O", 0.7491, 0.5517, 0.3158], ["O", 0.8204, 0.724, 0.5542], ["O", 0.908, 0.0788, 0.7612], ["H", 0.0672, 0.1264, 0.2136], ["H", 0.0264, 0.3232, 0.2275], ["H", 0.5583, 0.5586, 0.219], ["H", 0.9396, 0.8858, 0.2374], ["H", 0.4236, 0.1019, 0.9185], ["H", 0.6601, 0.3478, 0.846], ["H", 0.9537, 0.7695, 0.8827], ["H", 0.3488, 0.6525, 0.8807]]}, "definitions": "The barrier for holes is the channel's valence edge less the insulator's, and that for electrons is the insulator's conduction edge less the channel's. By our own rule, the glass's valence edge passes over one filled level for every 20 anions, which in oxides usually puts it 0.2 to 0.7 eV under the highest, and with nitrogen can put it further. Its conduction edge passes over up to as many empty levels that are spread over fewer than ten atoms.", "run_times": ["r²SCAN and HSE06 on the channel in our DFT code, 2 runs (3 to 12 atoms): 24 to 45 s each on 16 vCPUs (AMD EPYC, Intel Xeon).", "melt, quench and vibrations of the glass with PET-MAD, 6 runs (129 atoms): 1,053 to 1,224 s each on 4 vCPUs (Intel Xeon).", "r²SCAN relaxation of the glass in our DFT code, 6 runs (129 atoms): 95 to 346 s each on 16 vCPUs (AMD EPYC, Intel Xeon).", "levels of the glass in our DFT code, once with HSE06 and twice with dielectric-dependent PBE0, 6 runs (129 atoms): 349 to 527 s each on 16 vCPUs (AMD EPYC).", "melt and quench of the film with PET-MAD, 16 runs (156 atoms): 1,357 to 3,594 s each on 4 vCPUs (AMD EPYC, Intel Xeon).", "relaxation of the sheet on the film with PET-MAD and D3, 16 runs (192 atoms): 542 to 952 s each on 4 vCPUs (AMD EPYC).", "r²SCAN+rVV10 relaxation of the stack in our DFT code, 16 runs (192 atoms): 79 to 324 s each on 16 vCPUs (AMD EPYC, Intel Xeon)."]}